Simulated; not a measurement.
{"material": "NiGe on Cd₂SeTe(110)", "family": "semiconductors under one contact", "design": {"semiconductor": "Cd2SeTe", "face": "(110)", "contact": "NiGe"}, "name": "NiGe on Cd₂SeTe(110)", "semiconductor": "Cd2SeTe", "semiconductor_face": "(110)", "contact": "NiGe", "contact_structure": "MnP type", "contact_space_group": "Pnma", "spin": "none, so any magnetic order is left out", "terminating_element": null, "segregated_element": null, "method": "Periodic cells of alternating semiconductor and contact, each with two interfaces and its own orientation of the contact, which takes the strain. The learned potential PET-MAD chose each cell's endings and arrangement. Our DFT code then relaxed all but the semiconductor's middle in r²SCAN (PAW, 480 eV). A barrier joins r²SCAN's Fermi level to the bulk's HSE06 band edges through the electrostatic potential in that middle, with spin–orbit coupling in the valence edge. It and the interface energy are means of the cell's two interfaces. The interface energy is against the bulk semiconductor and the strained contact, whose strain energy is the learned potential's, at the chemical potentials given, which are in the middle of any range that is left free, and against the pure element for any added atoms. That with no reservoir has each cell at the potentials that favour it least, of those that the two crystals allow with the difference between the two mixed elements held as given. A relaxation has settled once its forces are under 0.12 eV/Å and the next step promises under 0.03 eV, or once they are under 0.35 eV/Å and two steps have gained under 0.03 eV.", "check_against_measurements": {"summary": "The calculated electron barriers were compared with 84 published values, for cleanly laid metals and a few silicides on 16 semiconductors, and their difference between two semiconductors under one contact was 0.42 eV off (root mean square), or 0.38 eV without two partly finished cases. Diamond, SiC, GaN and ZnO were then set aside, as their barriers had been 0.6 to 1.2 eV off in separate checks of changing the contact, and on the other eleven it was 0.30 eV off, against 0.58 eV for predicting none, with barriers that were 0.16 eV too low on average, and nearly 0.4 eV on ZnS, ZnTe and CdTe. The difference between two contacts on one III–V crystal was worse than predicting none, and so was that between two nitrides or other such compounds on Si or Ge. On Ge, counting a later comparison, six of the seven contacts that were calculated under 0.35 eV measure 0.49 to 0.60. The ordered alloys, InAs, GaSb, AlSb, AlP, BP, BAs, BeTe, CdSe, the polar faces of CdS, compound contacts on any of these but Si and Ge, hole barriers, interface energies and the effect of changing the face are unchecked.", "properties": {"electron barrier": {"bar": "missed, with an error in a change of 0.42 eV, against a bar of 0.40 and 1.50 for predicting no change, once two partly finished cases are counted", "least_change_taken_as_resolved": "0.45 eV"}}, "failed": {"a barrier's change between two contacts on one III–V crystal": "an error in a change of 0.22 eV, against a bar of 0.40 and 0.17 for predicting no change", "a barrier's change between two nitrides or other such compounds on Si or Ge": "an error in a change of 0.36 eV, against a bar of 0.40 and 0.26 for predicting no change"}}, "notes": ["every interface is clean and at 0 K; the search lets the outer 3 to 4 Å of each crystal mix, which for a reactive metal can take up most or all of the contact, as that may be only 11 Å thick", "the search is short and can miss the lowest arrangement, and the barriers have no image lowering or band bending", "the k-mesh is shifted to leave out the zone's centre, so states at a band's very edge aren't sampled; a negative barrier means that the Fermi level lies in the band, and its size is rough", "VASP supplied the band edges' small steps from the k-mesh to the true extrema, and the spin–orbit shift", "the two mixed elements' chemical potentials differ as the energies of formation of CdSe and CdTe do, or as nearly as the contact allows", "Cd₂SeTe is an ordered crystal, which stands for the alloy with equal parts", "a parent compound's calculated gap is 0.2 to 0.4 eV too narrow, so this crystal's is probably narrower than the real alloy's"], "caution": "Some of these results are doubtful; see the notes after them.", "electron_barrier_eV": 0.01, "hole_barrier_eV": 1.09, "hse06_band_gap_eV": 1.1, "interface_energy_J_per_m2": 1.07, "interface_energy_with_no_reservoir_J_per_m2": 1.09, "values_are": "means over the cells", "cells_without_a_result": 0, "barrier_standard_error_eV": 0.1, "barrier_standard_error_is": "from the 0.14 eV by which such a contact's cells usually scatter", "chemical_potentials_against_the_elements_eV": {"Cd": -0.55, "Se": -0.95, "Te": -0.55, "Ni": -0.26, "Ge": -0.26}, "cells": [{"contact_face": "(101)", "contact_strains_percent": [6.3, -1.3], "area_angstrom2": 85.4, "formula": "Cd39Ge48Ni48Se18Te21", "electron_barrier_eV": -0.01, "hole_barrier_eV": 1.11, "interface_energy_J_per_m2": 1.03, "k_mesh": [4, 2, 1], "largest_force_eV_per_angstrom": 0.076, "relaxation_settled": true, "thickest_mixed_layer_angstrom": 0.0, "contact_atoms": 96, "contact_atoms_over_3.6_angstrom_from_the_semiconductors": 67, "structure_from_the_learned_potential": {"lattice_angstrom": [[4.501, 6.324, 0.0], [-9.002, 6.324, 0.0], [4.62, -2.78, 44.969]], "species": ["Ni", "Ni", "Ni", "Ge", "Ge", "Ge", "Ni", "Ni", "Ni", "Ge", "Ge", "Ge", "Ge", "Ge", "Ge", "Ni", "Ni", "Ni", "Ge", "Ge", "Ni", "Ge", "Ni", "Ni", "Te", "Cd", "Te", "Cd", "Cd", "Te", "Cd", "Se", "Cd", "Se", "Cd", "Se", "Te", "Te", "Te", "Cd", "Cd", "Cd", "Se", "Cd", "Se", "Cd", "Se", "Cd", "Cd", "Te", "Cd", "Te", "Cd", "Te", "Se", "Cd", "Se", "Cd", "Se", "Cd", "Cd", "Te", "Cd", "Te", "Cd", "Te", "Se", "Cd", "Se", "Cd", "Se", "Cd", "Cd", "Te", "Cd", "Te", "Cd", "Te", "Se", "Cd", "Se", "Cd", "Se", "Cd", "Cd", "Cd", "Cd", "Te", "Te", "Te", "Se", "Se", "Cd", "Cd", "Se", "Cd", "Te", "Cd", "Cd", "Cd", "Te", "Te", "Ni", "Ni", "Ge", "Ni", "Ge", "Ge", "Ni", "Ni", "Ni", "Ge", "Ge", "Ge", "Ge", "Ge", "Ge", "Ni", "Ni", "Ni", "Ge", "Ge", "Ge", "Ni", "Ni", "Ni", "Ni", "Ni", "Ni", "Ge", "Ge", "Ge", "Ni", "Ni", "Ni", "Ge", "Ge", "Ge", "Ge", "Ge", "Ge", "Ni", "Ni", "Ni", "Ge", "Ge", "Ge", "Ni", "Ni", "Ni", "Ni", "Ni", "Ni", "Ge", "Ge", "Ge", "Ni", "Ni", "Ni", "Ge", "Ge", "Ge", "Ge", "Ge", "Ge", "Ni", "Ni", "Ni", "Ge", "Ge", "Ge", "Ni", "Ni", "Ni"], "cartesian_positions_angstrom": [[-4.532, 5.295, -17.898], [-7.562, 7.416, -17.886], [-1.659, 3.238, -17.852], [-4.466, 11.793, -17.942], [-1.451, 9.697, -17.866], [1.521, 7.593, -17.822], [-0.894, 7.335, -17.854], [2.099, 5.23, -17.841], [-3.861, 9.463, -17.811], [-6.182, 9.314, -17.132], [-3.241, 7.218, -17.086], [-0.251, 5.112, -17.004], [-0.006, 2.277, -16.311], [-5.944, 6.479, -16.254], [-2.972, 4.465, -16.096], [-8.35, 6.284, -15.827], [-5.355, 4.239, -15.77], [-2.326, 2.12, -15.71], [-0.245, 8.308, -15.663], [2.811, 6.04, -15.653], [1.384, 4.137, -15.617], [-3.202, 10.362, -15.545], [-1.586, 6.403, -15.547], [-4.644, 8.443, -15.517], [-6.733, 8.839, -13.882], [0.244, 5.761, -13.751], [-2.992, 7.502, -13.712], [-4.685, 5.167, -13.541], [-8.754, 6.486, -13.298], [-2.269, 1.637, -13.256], [-2.386, 9.252, -11.462], [-4.295, 11.164, -11.218], [2.341, 3.568, -11.254], [-0.021, 4.866, -11.219], [-2.232, 3.413, -11.072], [-4.685, 4.474, -11.024], [-6.716, 8.031, -9.112], [-2.332, 7.819, -9.039], [-2.195, 1.564, -8.954], [-4.608, 6.182, -8.932], [-8.895, 6.264, -8.929], [0.009, 6.286, -8.931], [-4.54, 4.698, -6.722], [-2.279, 9.537, -6.784], [-4.484, 11.065, -6.745], [2.259, 3.263, -6.754], [0.007, 4.741, -6.743], [-2.247, 3.28, -6.726], [-4.501, 6.213, -4.5], [-2.25, 7.905, -4.5], [-4.501, 12.537, -4.5], [-6.751, 7.905, -4.5], [0.0, 6.213, -4.5], [2.25, 7.905, -4.5], [-4.501, 4.744, -2.25], [-2.25, 9.598, -2.25], [-4.501, 11.068, -2.25], [2.25, 3.273, -2.25], [0.0, 4.744, -2.25], [-2.25, 3.273, -2.25], [-4.501, 6.213, 0.0], [-2.25, 7.905, 0.0], [-4.501, 12.537, 0.0], [-6.751, 7.905, 0.0], [0.0, 6.213, 0.0], [2.25, 7.905, 0.0], [-4.501, 4.744, 2.25], [-2.25, 9.598, 2.25], [-4.501, 11.068, 2.25], [2.25, 3.273, 2.25], [0.0, 4.744, 2.25], [-2.25, 3.273, 2.25], [-4.501, 6.213, 4.5], [-2.25, 7.905, 4.5], [-4.501, 12.537, 4.5], [-6.751, 7.905, 4.5], [0.0, 6.213, 4.5], [2.25, 7.905, 4.5], [-4.554, 4.711, 6.733], [-2.276, 9.519, 6.801], [-4.497, 11.036, 6.711], [2.229, 3.272, 6.746], [-0.031, 4.729, 6.747], [-2.286, 3.266, 6.74], [-8.975, 6.271, 8.86], [-4.586, 6.195, 8.948], [-0.051, 6.196, 8.991], [2.213, 7.858, 8.956], [-2.323, 7.841, 9.086], [-6.759, 7.976, 9.062], [-4.662, 4.557, 11.094], [-4.403, 11.15, 11.101], [2.242, 3.463, 11.186], [-2.312, 3.245, 11.176], [-0.117, 4.748, 11.264], [-2.391, 9.406, 11.436], [1.986, 7.851, 13.37], [4.246, 6.014, 13.485], [-4.632, 5.499, 13.516], [-0.002, 5.791, 13.765], [-2.894, 7.791, 13.813], [-6.254, 9.743, 14.009], [-4.606, 8.657, 15.627], [-1.603, 6.591, 15.677], [-6.109, 6.731, 15.658], [1.312, 4.433, 15.739], [-2.918, 4.605, 15.697], [0.03, 2.487, 15.716], [-2.37, 2.308, 15.751], [-5.313, 4.465, 15.808], [-8.422, 6.545, 15.876], [-3.245, 10.61, 16.238], [-0.238, 8.483, 16.288], [2.723, 6.313, 16.337], [-0.037, 5.668, 17.153], [-3.036, 7.78, 17.174], [-6.01, 9.85, 17.205], [-5.371, 7.598, 17.876], [-2.389, 5.545, 17.906], [0.644, 3.406, 17.953], [-1.782, 3.177, 17.891], [-4.778, 5.268, 17.947], [-7.798, 7.381, 17.982], [-1.666, 9.674, 17.907], [1.34, 7.584, 17.96], [-4.654, 11.739, 17.987], [-0.591, 1.733, 19.482], [-3.557, 3.815, 19.462], [-6.557, 5.922, 19.467], [2.551, 6.121, 19.445], [-0.443, 8.231, 19.437], [-3.423, 10.315, 19.454], [0.136, 5.882, 19.498], [-2.847, 7.979, 19.5], [-5.852, 10.098, 19.537], [0.812, 3.644, 20.248], [-2.197, 5.742, 20.224], [-5.185, 7.847, 20.204], [-1.989, 2.899, 21.038], [-4.967, 5.007, 21.03], [-7.98, 7.114, 21.02], [3.174, 6.962, 21.688], [0.164, 9.074, 21.691], [-2.821, 11.182, 21.689], [0.76, 6.735, 21.726], [-2.238, 8.841, 21.731], [-5.232, 10.95, 21.744], [-0.604, 4.828, 21.785], [-3.601, 6.935, 21.785], [-6.584, 9.027, 21.781], [1.968, 5.274, 23.263], [-1.034, 7.368, 23.266], [-4.032, 9.474, 23.264], [0.61, 3.357, 23.306], [-2.401, 5.455, 23.31], [-5.389, 7.571, 23.339], [-1.8, 3.119, 23.355], [-4.807, 5.232, 23.362], [-7.796, 7.344, 23.346], [3.365, 7.183, 24.011], [0.344, 9.296, 24.018], [-2.662, 11.407, 24.012], [0.558, 6.447, 24.832], [-2.452, 8.55, 24.818], [-5.43, 10.674, 24.812], [1.235, 4.22, 25.534], [-1.784, 6.309, 25.519], [-4.774, 8.443, 25.59], [-1.172, 3.958, 25.596], [-4.221, 6.091, 25.624], [-7.178, 8.196, 25.574], [1.954, 8.355, 25.56], [-1.09, 10.482, 25.577], [-4.046, 12.592, 25.578]]}, "structure_relaxed_in_r2scan": {"lattice_angstrom": [[4.501, 6.324, 0.0], [-9.002, 6.324, 0.0], [4.534, -2.887, 44.972]], "species": ["Ni", "Ni", "Ni", "Ge", "Ge", "Ge", "Ni", "Ni", "Ni", "Ge", "Ge", "Ge", "Ge", "Ge", "Ge", "Ni", "Ni", "Ni", "Ge", "Ge", "Ni", "Ge", "Ni", "Ni", "Te", "Cd", "Te", "Cd", "Cd", "Te", "Cd", "Se", "Cd", "Se", "Cd", "Se", "Te", "Te", "Te", "Cd", "Cd", "Cd", "Se", "Cd", "Se", "Cd", "Se", "Cd", "Cd", "Te", "Cd", "Te", "Cd", "Te", "Se", "Cd", "Se", "Cd", "Se", "Cd", "Cd", "Te", "Cd", "Te", "Cd", "Te", "Se", "Cd", "Se", "Cd", "Se", "Cd", "Cd", "Te", "Cd", "Te", "Cd", "Te", "Se", "Cd", "Se", "Cd", "Se", "Cd", "Cd", "Cd", "Cd", "Te", "Te", "Te", "Se", "Se", "Cd", "Cd", "Se", "Cd", "Te", "Cd", "Cd", "Cd", "Te", "Te", "Ni", "Ni", "Ge", "Ni", "Ge", "Ge", "Ni", "Ni", "Ni", "Ge", "Ge", "Ge", "Ge", "Ge", "Ge", "Ni", "Ni", "Ni", "Ge", "Ge", "Ge", "Ni", "Ni", "Ni", "Ni", "Ni", "Ni", "Ge", "Ge", "Ge", "Ni", "Ni", "Ni", "Ge", "Ge", "Ge", "Ge", "Ge", "Ge", "Ni", "Ni", "Ni", "Ge", "Ge", "Ge", "Ni", "Ni", "Ni", "Ni", "Ni", "Ni", "Ge", "Ge", "Ge", "Ni", "Ni", "Ni", "Ge", "Ge", "Ge", "Ge", "Ge", "Ge", "Ni", "Ni", "Ni", "Ge", "Ge", "Ge", "Ni", "Ni", "Ni"], "cartesian_positions_angstrom": [[-4.563, 5.246, -17.936], [-7.562, 7.376, -17.885], [-1.657, 3.226, -17.873], [-4.473, 11.773, -17.882], [-1.481, 9.682, -17.828], [1.523, 7.574, -17.806], [-0.909, 7.327, -17.885], [2.103, 5.212, -17.876], [-3.892, 9.435, -17.846], [-6.213, 9.301, -17.106], [-3.26, 7.171, -17.054], [-0.27, 5.094, -16.985], [0.008, 2.306, -16.304], [-5.895, 6.485, -16.272], [-2.996, 4.467, -16.064], [-8.323, 6.311, -15.775], [-5.376, 4.26, -15.751], [-2.313, 2.124, -15.712], [-0.234, 8.312, -15.706], [2.798, 6.052, -15.657], [1.393, 4.165, -15.618], [-3.228, 10.348, -15.566], [-1.579, 6.417, -15.549], [-4.635, 8.449, -15.522], [-6.76, 8.779, -13.972], [0.277, 5.754, -13.772], [-2.953, 7.544, -13.727], [-4.645, 5.165, -13.534], [-8.863, 6.445, -13.264], [-2.285, 1.686, -13.217], [-2.318, 9.281, -11.491], [-4.332, 11.104, -11.204], [2.299, 3.526, -11.285], [0.005, 4.89, -11.194], [-2.208, 3.451, -11.062], [-4.659, 4.513, -10.986], [-6.732, 8.013, -9.114], [-2.317, 7.833, -9.046], [-2.184, 1.574, -8.948], [-4.594, 6.196, -8.913], [-8.913, 6.234, -8.941], [0.022, 6.292, -8.922], [-4.532, 4.703, -6.706], [-2.27, 9.543, -6.798], [-4.482, 11.058, -6.735], [2.256, 3.267, -6.772], [0.011, 4.747, -6.731], [-2.242, 3.29, -6.734], [-4.501, 6.213, -4.5], [-2.25, 7.905, -4.5], [-4.501, 12.537, -4.5], [-6.751, 7.905, -4.5], [0.0, 6.213, -4.5], [2.25, 7.905, -4.5], [-4.501, 4.744, -2.25], [-2.25, 9.598, -2.25], [-4.501, 11.068, -2.25], [2.25, 3.273, -2.25], [0.0, 4.744, -2.25], [-2.25, 3.273, -2.25], [-4.501, 6.213, 0.0], [-2.25, 7.905, 0.0], [-4.501, 12.537, 0.0], [-6.751, 7.905, 0.0], [0.0, 6.213, 0.0], [2.25, 7.905, 0.0], [-4.501, 4.744, 2.25], [-2.25, 9.598, 2.25], [-4.501, 11.068, 2.25], [2.25, 3.273, 2.25], [0.0, 4.744, 2.25], [-2.25, 3.273, 2.25], [-4.501, 6.213, 4.5], [-2.25, 7.905, 4.5], [-4.501, 12.537, 4.5], [-6.751, 7.905, 4.5], [0.0, 6.213, 4.5], [2.25, 7.905, 4.5], [-4.55, 4.713, 6.721], [-2.275, 9.53, 6.808], [-4.496, 11.038, 6.702], [2.229, 3.282, 6.752], [-0.032, 4.731, 6.736], [-2.284, 3.27, 6.75], [-8.977, 6.258, 8.868], [-4.588, 6.195, 8.938], [-0.049, 6.189, 8.99], [2.215, 7.855, 8.952], [-2.32, 7.84, 9.075], [-6.764, 7.976, 9.054], [-4.667, 4.578, 11.069], [-4.424, 11.143, 11.092], [2.224, 3.486, 11.176], [-2.323, 3.243, 11.19], [-0.132, 4.743, 11.241], [-2.386, 9.431, 11.422], [1.933, 7.836, 13.344], [4.246, 6.007, 13.509], [-4.572, 5.537, 13.493], [-0.005, 5.72, 13.795], [-2.86, 7.833, 13.821], [-6.281, 9.693, 14.019], [-4.585, 8.681, 15.624], [-1.594, 6.623, 15.677], [-6.06, 6.79, 15.714], [1.328, 4.445, 15.741], [-2.855, 4.636, 15.698], [0.031, 2.516, 15.727], [-2.366, 2.334, 15.739], [-5.271, 4.521, 15.781], [-8.383, 6.558, 15.854], [-3.263, 10.64, 16.243], [-0.215, 8.515, 16.314], [2.774, 6.344, 16.296], [0.012, 5.736, 17.121], [-2.964, 7.868, 17.144], [-5.961, 9.93, 17.175], [-5.298, 7.69, 17.937], [-2.344, 5.604, 17.932], [0.679, 3.457, 17.971], [-1.744, 3.228, 17.866], [-4.733, 5.354, 17.914], [-7.727, 7.438, 17.933], [-1.624, 9.783, 17.92], [1.408, 7.622, 17.964], [-4.606, 11.829, 18.003], [-0.576, 1.71, 19.426], [-3.574, 3.822, 19.411], [-6.549, 5.924, 19.437], [2.561, 6.124, 19.489], [-0.43, 8.239, 19.458], [-3.418, 10.34, 19.49], [0.149, 5.891, 19.455], [-2.85, 7.987, 19.461], [-5.832, 10.101, 19.496], [0.814, 3.642, 20.268], [-2.198, 5.745, 20.255], [-5.188, 7.842, 20.266], [-1.962, 2.929, 20.972], [-4.944, 5.041, 20.992], [-7.945, 7.152, 20.973], [3.204, 6.997, 21.731], [0.191, 9.11, 21.737], [-2.803, 11.218, 21.744], [0.78, 6.766, 21.695], [-2.212, 8.874, 21.699], [-5.209, 10.978, 21.717], [-0.579, 4.86, 21.782], [-3.564, 6.973, 21.819], [-6.568, 9.076, 21.803], [1.91, 5.193, 23.243], [-1.087, 7.292, 23.24], [-4.081, 9.399, 23.253], [0.555, 3.291, 23.335], [-2.438, 5.386, 23.342], [-5.442, 7.505, 23.365], [-1.857, 3.05, 23.295], [-4.842, 5.166, 23.327], [-7.853, 7.268, 23.303], [3.297, 7.122, 24.062], [0.293, 9.216, 24.069], [-2.706, 11.34, 24.075], [0.538, 6.412, 24.792], [-2.471, 8.515, 24.784], [-5.466, 10.632, 24.78], [1.188, 4.16, 25.579], [-1.816, 6.258, 25.562], [-4.821, 8.382, 25.634], [-1.216, 3.908, 25.547], [-4.248, 6.033, 25.6], [-7.224, 8.14, 25.547], [1.91, 8.327, 25.62], [-1.096, 10.436, 25.626], [-4.099, 12.552, 25.619]]}}, {"contact_face": "(001)", "contact_strains_percent": [6.3, -2.5], "area_angstrom2": 56.9, "formula": "Cd24Ge36Ni37Se12Te12", "electron_barrier_eV": 0.03, "hole_barrier_eV": 1.07, "interface_energy_J_per_m2": 1.1, "rough_electron_barriers_at_the_semiconductors_upper_and_lower_faces_from_the_field_in_its_middle_eV": [-0.05, 0.1], "k_mesh": [4, 4, 1], "largest_force_eV_per_angstrom": 0.085, "relaxation_settled": true, "thickest_mixed_layer_angstrom": 0.0, "contact_atoms": 73, "contact_atoms_over_3.6_angstrom_from_the_semiconductors": 53, "structure_from_the_learned_potential": {"lattice_angstrom": [[0.0, 6.324, 0.0], [-9.002, 0.0, 0.0], [-2.675, 1.079, 44.33]], "species": ["Ge", "Ge", "Ge", "Ge", "Ge", "Ge", "Ni", "Ni", "Ni", "Ni", "Ni", "Ni", "Ge", "Ge", "Ge", "Cd", "Te", "Cd", "Te", "Se", "Cd", "Cd", "Se", "Te", "Te", "Cd", "Cd", "Se", "Cd", "Se", "Cd", "Cd", "Te", "Cd", "Te", "Se", "Cd", "Se", "Cd", "Cd", "Te", "Cd", "Te", "Se", "Cd", "Se", "Cd", "Cd", "Te", "Cd", "Te", "Se", "Cd", "Se", "Cd", "Cd", "Cd", "Te", "Te", "Se", "Cd", "Se", "Cd", "Ni", "Ge", "Ge", "Ge", "Ni", "Ni", "Ni", "Ni", "Ni", "Ni", "Ge", "Ge", "Ge", "Ge", "Ge", "Ge", "Ni", "Ni", "Ni", "Ni", "Ni", "Ni", "Ge", "Ge", "Ge", "Ge", "Ge", "Ge", "Ni", "Ni", "Ni", "Ni", "Ni", "Ni", "Ge", "Ge", "Ge", "Ge", "Ge", "Ge", "Ni", "Ni", "Ni", "Ni", "Ni", "Ni", "Ge", "Ge", "Ge", "Ge", "Ge", "Ge", "Ni", "Ni", "Ni", "Ni", "Ni", "Ni"], "cartesian_positions_angstrom": [[-4.868, 6.058, -18.275], [-1.804, 1.822, -18.21], [-7.827, 3.925, -18.111], [-8.18, 1.201, -17.058], [-5.188, 3.313, -16.986], [-2.04, 5.473, -16.939], [-2.793, 3.209, -16.647], [-5.843, 0.977, -16.558], [-8.623, 5.306, -16.325], [-4.253, 5.335, -16.071], [-7.336, 3.043, -15.859], [-1.233, 1.135, -15.842], [-3.614, 1.246, -15.709], [-0.698, 3.401, -15.579], [-6.452, 5.206, -15.382], [-8.812, 6.089, -13.733], [-6.778, 1.849, -13.609], [-4.796, 5.977, -13.336], [-2.297, 1.214, -13.253], [-0.002, 4.824, -11.337], [-2.222, 3.359, -11.316], [-6.837, 3.277, -11.192], [-4.542, 4.674, -11.083], [-2.248, 1.63, -9.061], [-6.773, 1.558, -8.998], [-0.036, 6.219, -9.007], [-4.479, 6.26, -8.913], [-4.506, 4.727, -6.732], [-6.772, 3.267, -6.748], [-0.013, 4.748, -6.767], [-2.246, 3.254, -6.752], [-4.501, 6.213, -4.5], [-6.751, 1.58, -4.5], [0.0, 6.213, -4.5], [-2.25, 1.58, -4.5], [-4.501, 4.744, -2.25], [-6.751, 3.273, -2.25], [0.0, 4.744, -2.25], [-2.25, 3.273, -2.25], [-4.501, 6.213, 0.0], [-6.751, 1.58, 0.0], [0.0, 6.213, 0.0], [-2.25, 1.58, 0.0], [-4.501, 4.744, 2.25], [-6.751, 3.273, 2.25], [0.0, 4.744, 2.25], [-2.25, 3.273, 2.25], [-4.501, 6.213, 4.5], [-6.751, 1.58, 4.5], [0.0, 6.213, 4.5], [-2.25, 1.58, 4.5], [-4.461, 4.719, 6.71], [-6.715, 3.325, 6.734], [-0.023, 4.677, 6.692], [-2.256, 3.167, 6.845], [-0.076, 6.228, 8.785], [-4.564, 0.003, 8.81], [-6.863, 1.568, 8.92], [-2.307, 1.654, 9.267], [-5.032, 4.477, 10.712], [-2.53, 4.076, 11.408], [-0.415, 5.786, 11.432], [-6.327, 2.104, 11.597], [-1.474, 1.557, 11.753], [-5.935, 5.076, 12.982], [-0.041, 2.878, 13.014], [-3.156, 0.871, 13.139], [-8.357, 5.141, 13.491], [-5.414, 0.907, 13.709], [-2.324, 3.009, 13.767], [-6.877, 3.06, 14.008], [-0.923, 0.941, 14.221], [-3.826, 5.203, 14.218], [-4.535, 2.94, 14.639], [-7.569, 0.788, 14.672], [-1.468, 4.981, 14.704], [-7.792, 4.376, 15.759], [-4.797, 0.16, 15.911], [-1.789, 2.258, 15.945], [-5.427, 4.189, 16.434], [-2.408, -0.025, 16.436], [-8.411, 2.101, 16.421], [-3.938, 2.108, 17.028], [-0.889, 4.218, 17.007], [-6.941, -0.022, 16.977], [-6.316, 2.277, 17.584], [-3.303, 4.395, 17.58], [-0.293, 0.172, 17.586], [-6.011, 5.003, 18.7], [-3.003, 0.789, 18.714], [0.009, 2.898, 18.712], [-8.379, 5.186, 19.302], [-5.39, 0.968, 19.294], [-2.379, 3.083, 19.292], [-6.878, 3.078, 19.863], [-3.887, 5.189, 19.854], [-0.875, 0.976, 19.856], [-4.503, 2.898, 20.443], [-1.501, 5.003, 20.442], [-7.501, 0.784, 20.45], [-7.805, 4.39, 21.57], [-4.808, 0.179, 21.563], [-1.802, 2.286, 21.558], [-5.42, 4.213, 22.161], [-2.426, -0.005, 22.139], [-8.424, 2.094, 22.155], [-3.918, 2.111, 22.708], [-0.928, 4.203, 22.713], [-6.921, -0.008, 22.726], [-6.302, 2.284, 23.306], [-3.307, 4.41, 23.313], [-0.313, 0.168, 23.296], [-5.992, 5.016, 24.441], [-3.003, 0.786, 24.404], [-0.004, 2.886, 24.421], [-8.407, 5.173, 25.005], [-5.368, 0.978, 25.021], [-2.369, 3.088, 24.995], [-6.897, 3.116, 25.576], [-3.87, 5.226, 25.623], [-0.916, 0.96, 25.579]]}, "structure_relaxed_in_r2scan": {"lattice_angstrom": [[0.0, 6.324, 0.0], [-9.002, 0.0, 0.0], [-2.684, 1.052, 44.306]], "species": ["Ge", "Ge", "Ge", "Ge", "Ge", "Ge", "Ni", "Ni", "Ni", "Ni", "Ni", "Ni", "Ge", "Ge", "Ge", "Cd", "Te", "Cd", "Te", "Se", "Cd", "Cd", "Se", "Te", "Te", "Cd", "Cd", "Se", "Cd", "Se", "Cd", "Cd", "Te", "Cd", "Te", "Se", "Cd", "Se", "Cd", "Cd", "Te", "Cd", "Te", "Se", "Cd", "Se", "Cd", "Cd", "Te", "Cd", "Te", "Se", "Cd", "Se", "Cd", "Cd", "Cd", "Te", "Te", "Se", "Cd", "Se", "Cd", "Ni", "Ge", "Ge", "Ge", "Ni", "Ni", "Ni", "Ni", "Ni", "Ni", "Ge", "Ge", "Ge", "Ge", "Ge", "Ge", "Ni", "Ni", "Ni", "Ni", "Ni", "Ni", "Ge", "Ge", "Ge", "Ge", "Ge", "Ge", "Ni", "Ni", "Ni", "Ni", "Ni", "Ni", "Ge", "Ge", "Ge", "Ge", "Ge", "Ge", "Ni", "Ni", "Ni", "Ni", "Ni", "Ni", "Ge", "Ge", "Ge", "Ge", "Ge", "Ge", "Ni", "Ni", "Ni", "Ni", "Ni", "Ni"], "cartesian_positions_angstrom": [[-4.85, 6.054, -18.252], [-1.783, 1.826, -18.215], [-7.817, 3.933, -18.098], [-8.182, 1.254, -17.09], [-5.184, 3.321, -17.012], [-1.998, 5.497, -16.944], [-2.769, 3.222, -16.683], [-5.848, 0.948, -16.522], [-8.564, 5.364, -16.313], [-4.205, 5.341, -16.094], [-7.351, 3.062, -15.857], [-1.222, 1.175, -15.89], [-3.618, 1.298, -15.724], [-0.717, 3.493, -15.51], [-6.375, 5.156, -15.339], [-8.87, 6.136, -13.768], [-6.784, 1.832, -13.632], [-4.776, 5.83, -13.311], [-2.387, 1.192, -13.251], [-0.014, 4.816, -11.344], [-2.228, 3.347, -11.34], [-6.862, 3.255, -11.221], [-4.556, 4.622, -10.992], [-2.239, 1.624, -9.047], [-6.788, 1.546, -8.991], [-0.042, 6.194, -9.022], [-4.48, 6.267, -8.897], [-4.506, 4.723, -6.709], [-6.772, 3.272, -6.765], [-0.013, 4.746, -6.756], [-2.248, 3.264, -6.762], [-4.501, 6.213, -4.5], [-6.751, 1.58, -4.5], [0.0, 6.213, -4.5], [-2.25, 1.58, -4.5], [-4.501, 4.744, -2.25], [-6.751, 3.273, -2.25], [0.0, 4.744, -2.25], [-2.25, 3.273, -2.25], [-4.501, 6.213, 0.0], [-6.751, 1.58, 0.0], [0.0, 6.213, 0.0], [-2.25, 1.58, 0.0], [-4.501, 4.744, 2.25], [-6.751, 3.273, 2.25], [0.0, 4.744, 2.25], [-2.25, 3.273, 2.25], [-4.501, 6.213, 4.5], [-6.751, 1.58, 4.5], [0.0, 6.213, 4.5], [-2.25, 1.58, 4.5], [-4.441, 4.737, 6.699], [-6.696, 3.337, 6.734], [-0.025, 4.657, 6.669], [-2.259, 3.177, 6.848], [-0.064, 6.205, 8.786], [-4.539, 0.017, 8.84], [-6.856, 1.574, 8.913], [-2.27, 1.654, 9.272], [-5.08, 4.476, 10.696], [-2.586, 4.085, 11.478], [-0.41, 5.748, 11.422], [-6.361, 2.061, 11.624], [-1.438, 1.518, 11.776], [-5.925, 5.046, 13.011], [-0.011, 2.883, 12.99], [-3.216, 0.896, 13.057], [-8.362, 5.167, 13.514], [-5.437, 0.902, 13.725], [-2.307, 2.993, 13.779], [-6.867, 3.068, 14.043], [-0.95, 0.931, 14.217], [-3.824, 5.234, 14.227], [-4.501, 2.916, 14.67], [-7.567, 0.776, 14.712], [-1.452, 4.954, 14.725], [-7.808, 4.403, 15.768], [-4.815, 0.186, 15.915], [-1.808, 2.271, 15.945], [-5.412, 4.189, 16.433], [-2.403, -0.03, 16.42], [-8.426, 2.1, 16.416], [-3.929, 2.099, 17.074], [-0.897, 4.199, 17.036], [-6.941, -0.039, 17.034], [-6.331, 2.303, 17.597], [-3.32, 4.421, 17.588], [-0.32, 0.193, 17.606], [-5.989, 4.966, 18.703], [-2.971, 0.753, 18.706], [0.025, 2.868, 18.71], [-8.379, 5.189, 19.275], [-5.396, 0.975, 19.273], [-2.387, 3.087, 19.249], [-6.893, 3.076, 19.906], [-3.887, 5.194, 19.88], [-0.875, 0.984, 19.901], [-4.483, 2.872, 20.44], [-1.475, 4.966, 20.441], [-7.474, 0.746, 20.452], [-7.828, 4.425, 21.561], [-4.826, 0.209, 21.55], [-1.826, 2.326, 21.54], [-5.418, 4.206, 22.114], [-2.422, -0.011, 22.081], [-8.421, 2.08, 22.102], [-3.91, 2.106, 22.726], [-0.929, 4.201, 22.734], [-6.914, -0.013, 22.762], [-6.316, 2.31, 23.29], [-3.322, 4.44, 23.296], [-0.334, 0.196, 23.28], [-5.974, 4.981, 24.416], [-2.98, 0.751, 24.378], [0.015, 2.86, 24.381], [-8.414, 5.177, 24.95], [-5.379, 0.979, 24.984], [-2.373, 3.093, 24.95], [-6.902, 3.103, 25.536], [-3.878, 5.215, 25.594], [-0.9, 0.964, 25.574]]}}], "notes_on_the_results": {"notes": ["at electron barriers under 0.14 eV the Fermi level is inside r²SCAN's own conduction band, whose electrons may hold the barrier up"]}, "run_times": ["structure search with the learned potential PET-MAD, 2 runs (121 to 174 atoms): 953 to 1,168 s each on 16 vCPUs (AMD EPYC).", "r²SCAN relaxation in our DFT code (174 atoms): 261 s on 60 vCPUs (Intel Xeon).", "r²SCAN single point in our DFT code (174 atoms): 623 s on 60 vCPUs (Intel Xeon).", "r²SCAN relaxation in our DFT code (121 atoms): 190 s on 16 vCPUs (AMD EPYC).", "r²SCAN single point in our DFT code (121 atoms): 344 s on 16 vCPUs (AMD EPYC)."]}